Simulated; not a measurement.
{"formula": "Ni2GeTe", "space_group": "Pmmn", "property": "plasma frequency and Fermi velocity", "method": {"name": "r²SCAN", "program": "The DFT code and BoltzTraP2 26.3.1", "known_error": "In our tests on 28 metals, its plasma frequencies missed the measured ones by 13% in the median and were mostly too high, most of all in the magnets Fe and FeSn, at 1.7 and 2.6 times the measured."}, "notes": ["BoltzTraP2 interpolated the bands from 3176 irreducible k-points. The sums over the Fermi surface are at 300 K, without spin–orbit coupling. The plasma frequency is Drude's, unscreened. All electrons are taken to have one mean free path λ, which isn't calculated. Correlations that make electrons heavier are left out."], "structure": {"origin_choice": 2, "cell": {"a": 3.845, "b": 5.068, "c": 6.527}, "sites": [["Ni", "4e", 0.25, 0.507, 0.2302], ["Ge", "2a", 0.25, 0.25, 0.9195], ["Te", "2b", 0.25, 0.75, 0.5995]], "relaxed_in": "r²SCAN", "starting_structure": "a calculated one from the Open Quantum Materials Database"}, "values": {"plasma_frequency_eV": 4.98, "rms_fermi_velocity_1e5_m_per_s": 5.66, "resistivity_times_mean_free_path_1e-16_ohm_m2": 12.3, "lowest_plasma_frequency_eV": 4.72, "highest_plasma_frequency_eV": 5.32, "resistivity_times_mean_free_path_along_best_axis_1e-16_ohm_m2": 10.9, "resistivity_times_mean_free_path_along_worst_axis_1e-16_ohm_m2": 13.1}, "ground_state": {"method": "r²SCAN", "program": "dft", "energy_above_hull_meV_per_atom": 85, "magnetic_order": "none"}, "notes_on_the_results": {"notes": ["The plasma frequency is 5.32 eV along a, 4.86 along c and 4.72 along b, with a root mean square of 4.98. On their own k-mesh, these sums have 0.47 states per eV and atom at the Fermi level.", "The resistivity times λ is 10.9 × 10⁻¹⁶ Ω m² along a, 13.0 along c and 13.1 along b, with a harmonic mean of 12.3.", "The remaining notes are on the crystal's structure and ground state.", "The crystal's relaxation began in space group P2_1/m with 8 atoms in the primitive cell, and ended within 0.03 Å of the higher symmetry of space group Pmmn."]}, "run_times": {"this_property": ["r²SCAN single point with band energies, 9 runs (8 atoms, 320 k-points): from 9 s (bands at 168 k-points) to 20 s (bands at 1,059 k-points) on 16 vCPUs (AMD EPYC), summing to 2.2 min.", "BoltzTraP2, band interpolation and Boltzmann transport, 3 runs (8 atoms, 6 bands): from 5 s (168 irreducible k-points) to 11 s (1,152 irreducible k-points) on 4 vCPUs (Intel Xeon), summing to 22 s.", "BoltzTraP2, band interpolation and Boltzmann transport (8 atoms, 6 bands, 3,176 irreducible k-points): 30 s on 32 vCPUs (AMD EPYC).", "Together these used 52 vCPU-minutes."]}}